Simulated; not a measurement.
{"formula": "K2SrNpBr8", "space_group": "P2/m", "property": "relaxed structure and formation energy", "method": {"name": "r²SCAN+rVV10", "program": "dft", "known_error": "On compounds of Pa to Cm in our tests, with or without rVV10, it missed over 50 measured formation enthalpies by 0.07 to 0.08 eV per atom and 147 volumes by 2.2% on average."}, "notes": ["The values with spin–orbit coupling rest on a further run, with no atom moved and the spins started along c. All the others leave it out. With Pa to Cm we haven't tested the coupling's effect on the formation energy against measurement, and it can differ much between functionals and between programs.", "The hull is built from a list of measured and predicted phases of these elements, in the same method. Most of those were relaxed by a learned potential and then loosely by DFT, which in a few left the potential's cell as it was.", "In our tests the cohesive energies of Th to Cm missed by up to 1 eV per atom.", "A label such as Br1 counts that element's sites, in the structure's order.", "Our list of phases has no other structure of this formula, so none was compared.", "A partly filled 5f shell has several states in r²SCAN, and a calculation can end in one that is up to 0.1 eV per atom above the lowest, with another gap and another ranking of the magnetic orders.", "The moments on neptunium are the spins alone, without the orbital moment, which opposes the spin and is usually as large or larger. The real moments on neptunium, and their order, may be quite different, or they may vanish.", "Neptunium has no stable isotope, so this crystal is radioactive.", "r²SCAN+rVV10 can choose the wrong magnetic order, or give one to a crystal that really has none."], "caution": "Some of these results are doubtful; see the notes after them.", "values": {"formation_energy_eV_per_atom": -1.902, "energy_above_hull_meV_per_atom": 89, "cohesive_energy_eV_per_atom": 3.62, "band_gap_eV": 1.39, "gap_is_direct": false, "least_direct_gap_eV": 1.43, "density_g_per_cm3": 3.8, "volume_Å3_per_atom": 37.9, "magnetic_order": "ferromagnetic", "kind_of_order_is_decided_in_this_method": false, "net_moment_μB_per_formula_unit": 3.0, "formation_energy_with_spin_orbit_eV_per_atom": -1.897, "band_gap_with_spin_orbit_eV": 1.36, "dimensions_of_bonding": 3, "is_polar": false, "nearest_neighbours_Å": {"Np–Br": 2.74, "Sr–Br": 2.92, "K–Br": 3.12}, "neighbours": {"K": "6 Br (2 at 3.12, 2 at 3.28 and 2 at 3.29 Å) [KBr₆ octahedron, angles 82 to 99°]", "Sr": "6 Br (2 at 2.92 and 4 at 3.15 Å) [SrBr₆ octahedron, angles 75 to 105°]", "Np": "6 Br (2 at 2.74 and 4 at 2.78 Å) [NpBr₆ octahedron, angles 87 to 93°]", "Br1": "1 Sr at 2.92 Å and 2 K at 3.12 Å", "Br2": "1 Np at 2.74 Å and 2 K at 3.28 Å", "Br3": "1 Np at 2.78 Å, 1 Sr at 3.15 Å and 1 K at 3.29 Å"}, "lowest_mixture_of_other_formulas": [{"formula": "K2NpBr6", "space_group": "P2_1/c", "share_of_atoms": 0.75, "formation_energy_eV_per_atom": -1.847, "structure_is_from": "Alexandria"}, {"formula": "SrBr2", "space_group": "P4/n", "share_of_atoms": 0.25, "formation_energy_eV_per_atom": -2.424, "structure_is_from": "the Materials Project"}], "energy_above_that_mixture_meV_per_atom": 89}, "structure": {"cell": {"a": 6.614, "b": 9.052, "c": 7.597, "beta": 90.42}, "sites": [["K", "2i", 0, 0.2491, 0], ["Sr", "1g", 0.5, 0, 0.5], ["Np", "1h", 0.5, 0.5, 0.5], ["Br", "2m", 0.2511, 0, 0.1817], ["Br", "2n", 0.2854, 0.5, 0.1896], ["Br", "4o", 0.2541, 0.2767, 0.6305]], "relaxed_in": "r²SCAN+rVV10", "before_relaxation": {"source": "a calculated one from the Alexandria database", "space_group": "P2/m", "cell": {"a": 7.16, "b": 9.249, "c": 7.55, "beta": 92.78}, "sites": [["K", "2i", 0, 0.2468, 0], ["Sr", "1g", 0.5, 0, 0.5], ["Np", "1h", 0.5, 0.5, 0.5], ["Br", "2m", 0.2514, 0, 0.1782], ["Br", "2n", 0.2841, 0.5, 0.1878], ["Br", "4o", 0.2787, 0.2789, 0.6329]]}}, "notes_on_the_results": {"notes": ["DFT reaches this structure both by itself and after a learned potential has taken the relaxation's first steps. No distortion of lower symmetry was looked for, except any that an order of spins or orbitals brings, so the crystal may be unstable against one.", "The lowest orders that were compared lie within 1 meV per magnetic atom of each other, so in this method the crystal would order only below about 10 K, if at all, unless other pairs of spins couple more strongly.", "Through its 6 Br, Sr shares edges with 2 Np. Through its 6 Br, Np shares edges with 2 Sr. That count leaves out K.", "The formation energy is relative to bcc K, fcc Sr (ferromagnetic in r²SCAN+rVV10, unlike the real metal; the moments lower that metal by about 8 meV per Sr atom), α-Np and solid Br₂.", "The magnetic order is undecided, since the lowest states are too close to rank with confidence.", "The band gap is indirect, from the zone-boundary point k = (0.5, 0, 0) to the zone-boundary point k = (0, 0.5, 0). Both edges of the gap belong to the majority spin. The least direct gap within one spin lies at a point near k = (0.2, 0.5, 0). r²SCAN puts the filled 5f levels of neptunium too high and the empty ones too low, so the real gap may be much wider than r²SCAN's, as it was by 1.5 to 2 eV in our tests of three dioxides. Here k is in the reciprocal axes of the conventional cell."]}, "run_times": {"relaxation_and_ground_state": ["The learned potential PET-OMat, first guess at the structure, which DFT may not use (12 atoms): 9 s on 4 vCPUs (Intel Xeon).", "r²SCAN+rVV10 single point, 5 runs (12 atoms): from 71 s (16 k-points, spin-polarised, light settings) to 2.3 min (24 k-points, spin-polarised) on 4 vCPUs (Intel Xeon), summing to 8.2 min.", "r²SCAN+rVV10 single point, 13 runs (spin-polarised, light settings): from 25 s (12 atoms, 36 k-points) to 58 s (24 atoms, 20 k-points) on 16 vCPUs (Intel Xeon), summing to 8.8 min.", "r²SCAN+rVV10 relaxation, 7 runs (spin-polarised): from 63 s (12 atoms, 24 k-points, 2 steps) to 8.6 min (12 atoms, 24 k-points, 14 steps) on 16 vCPUs (Intel Xeon), summing to 26 min.", "r²SCAN+rVV10 single point with band energies, 4 runs (12 atoms, spin-polarised): from 32 s (16 k-points, bands at 19 k-points) to 89 s (96 k-points, bands at 64 k-points) on 16 vCPUs (Intel Xeon), summing to 4.3 min.", "r²SCAN+rVV10+SOC single point with band energies (12 atoms, 16 k-points, bands at 19 k-points): 2.2 min on 16 vCPUs (Intel Xeon).", "Together these used 12 vCPU-hours."]}}